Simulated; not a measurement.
{"series": "Loss of X from WCl2X4 as a radical, in the gas", "what_changes": "the ligand X", "about": "These values are gathered from the members' own records, and the series may have further members that aren't given here. A pair of members is compared in the methods that have both. The methods disagree on it if two put it in opposite orders, each by more than any stated margin, and it's otherwise too close to tell if one is within that margin. Signs are counted likewise. A percentage is null where the mean size is within the margin. Agreement between methods doesn't show that they're right.", "quantities": [{"quantity": "the reaction's enthalpy at 298 K, in kJ/mol", "methods_and_checks": ["Single points, in Gaussian bases, on PBE0-D3(BJ) structures, with shared vibrational and spin–orbit terms. CCSD(T) is in a triple-zeta basis, with MP2's correction to quadruple zeta. A member may never have been made. The check that follows covers only the members that are marked as within it. On 30 measured transition metals' bond enthalpies (nearly all to F, Cl or methyl, and none of them to Zr or Hf), ωB97M-V is off by a mean of 18 kJ/mol (4.8%), and passes the marks that were set beforehand."], "members": [{"member": "WF4Cl2 (X = F)", "note": "It's within the check.", "ωB97M-V": 409.3, "PBE0-D3(BJ)": 416.5, "r²SCAN-D4": 459.7, "ωB97M(2)": 422.8, "CCSD(T)": 421.9}, {"member": "WCl2(NH2)4 (X = NH2, amido)", "ωB97M-V": 177.8, "PBE0-D3(BJ)": 188.6, "r²SCAN-D4": 201.2, "ωB97M(2)": 204.0, "CCSD(T)": 199.9}, {"member": "WCl2(NMe2)4 (X = NMe2, dimethylamido)", "ωB97M-V": 169.9, "PBE0-D3(BJ)": 170.6, "r²SCAN-D4": 192.8, "ωB97M(2)": 210.8}, {"member": "WCl2(OH)4 (X = OH, hydroxo)", "ωB97M-V": 292.0, "PBE0-D3(BJ)": 299.3, "r²SCAN-D4": 325.9, "ωB97M(2)": 312.8, "CCSD(T)": 308.7}, {"member": "WCl2(OiPr)4 (X = OiPr, isopropoxo)", "ωB97M-V": 307.9, "PBE0-D3(BJ)": 308.2, "r²SCAN-D4": 330.9, "ωB97M(2)": 338.0}], "agreement": {"margin": 4.0, "all methods": {"on_each_member's_sign": {"agree": 5, "disagree": 0}, "on_each_pair's_order": {"agree": 9, "disagree": 1}}, "PBE0-D3(BJ) against ωB97M-V": {"on_each_member's_sign": {"agree": 5, "disagree": 0}, "on_each_pair's_order": {"agree": 10, "disagree": 0}, "mean_difference": 5.26, "mean_absolute_difference_as_percent_of_the_mean_size": 1.9, "mean_absolute_difference_in_changes_between_members_as_percent_of_their_mean_size": 4.5}, "r²SCAN-D4 against ωB97M-V": {"on_each_member's_sign": {"agree": 5, "disagree": 0}, "on_each_pair's_order": {"agree": 10, "disagree": 0}, "mean_difference": 30.7, "mean_absolute_difference_as_percent_of_the_mean_size": 11.3, "mean_absolute_difference_in_changes_between_members_as_percent_of_their_mean_size": 10.8}, "ωB97M(2) against ωB97M-V": {"on_each_member's_sign": {"agree": 5, "disagree": 0}, "on_each_pair's_order": {"agree": 9, "disagree": 1}, "mean_difference": 26.3, "mean_absolute_difference_as_percent_of_the_mean_size": 9.7, "mean_absolute_difference_in_changes_between_members_as_percent_of_their_mean_size": 10.5}, "CCSD(T) against ωB97M-V": {"on_each_member's_sign": {"agree": 3, "disagree": 0}, "on_each_pair's_order": {"agree": 3, "disagree": 0}, "mean_difference": 17.1, "mean_absolute_difference_as_percent_of_the_mean_size": 5.8, "mean_absolute_difference_in_changes_between_members_as_percent_of_their_mean_size": 4.1}}}, {"quantity": "the length of the bond that breaks, in Å", "methods_and_checks": ["Relaxed in PBE0-D3(BJ), in the DFT code. On 33 measured gas-phase bond lengths, PBE0-D3(BJ) is off by a mean of 0.009 Å (0.5%), and passes the marks that were set beforehand."], "members": [{"member": "WF4Cl2 (X = F)", "PBE0-D3(BJ)": 1.836}, {"member": "WCl2(NH2)4 (X = NH2, amido)", "PBE0-D3(BJ)": 1.976}, {"member": "WCl2(NMe2)4 (X = NMe2, dimethylamido)", "PBE0-D3(BJ)": 1.982}, {"member": "WCl2(OH)4 (X = OH, hydroxo)", "PBE0-D3(BJ)": 1.872}, {"member": "WCl2(OiPr)4 (X = OiPr, isopropoxo)", "PBE0-D3(BJ)": 1.848}]}]}